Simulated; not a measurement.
{"formula": "CuAlO2", "space_group": "P6_3/mmc", "property": "point defect", "of": {"defect": "O vacancy"}, "method": {"name": "DD-RSH-CAM supercell at one k-point, with the atoms held where r²SCAN left them after a search in PBEsol, and corrected for its size", "program": "VASP 6.6.1, with our DFT code for the band gap and the permittivities, and pydefect 0.10.1 for the correction", "known_error": "Seven anion vacancies' levels were 0.2 eV from measured ones on average."}, "notes": ["Charges from +2 to 0 were calculated, in a supercell of 96 atoms whose images lie 9.9 Å apart. There, at one mean-value k-point, away from Γ, VASP relaxed seven defect structures with PBEsol, and then, with r²SCAN, the best at each charge that the defect held. A relaxation stops, often at its first step in the second functional, once it is predicted to gain under 4 meV more in the first or 8 meV in the second, and that gain is counted. One that runs out of steps may have up to 50 meV left. The size correction (after Kumagai and Oba) uses a static permittivity of 6.7 to 10.2 by axis.", "The remaining notes are on the crystal's structure and ground state.", "r²SCAN puts Cu's and Ag's filled d levels too high, so such a compound's gap is typically 0.8 to 1.5 eV too narrow, and can close."], "caution": "Some of these results are doubtful; see the notes after them.", "values": {"host_band_gap_eV": 4.34, "stable_charges": [2, 1, 0], "further_charges_may_be_stable": true, "transition_levels": [{"charges": "+2/+1", "above_valence_band_eV": 0.82, "below_conduction_band_eV": 3.52}, {"charges": "+1/0", "above_valence_band_eV": 1.72, "below_conduction_band_eV": 2.63}]}, "structure": {"cell": {"a": 2.845, "c": 11.295}, "sites": [["Cu", "2c", "1/3", "2/3", 0.25], ["Al", "2a", 0, 0, 0], ["O", "4f", "1/3", "2/3", 0.0853]], "relaxed_in": "r²SCAN", "starting_structure": "a measured one from the Crystallography Open Database"}, "ground_state": {"method": "r²SCAN", "program": "our DFT code", "energy_above_hull_meV_per_atom": 0, "magnetic_order": "none"}, "notes_on_the_results": {"notes": ["VASP then ran DD-RSH-CAM on three of the defect's structures and on the perfect cell, with the atoms held. Those are the states that were stable in r²SCAN or might become so, and the hybrid hasn't tested any other charge. The valence-band top is the perfect cell's highest level, moved by r²SCAN's step from its k-point to the true top, and the gap of 4.3 eV is DD-RSH-CAM's by our DFT code. DD-RSH-CAM's share of exact exchange falls from 100% at short range to 19% at long range, which is the inverse of the crystal's electronic permittivity, and is half way between at 0.3 Å. In our tests DD-RSH-CAM gives Cu₂O its measured gap, but makes those of CuCl, CuBr and CuI 0.5 to 0.8 eV too wide.", "As the Fermi level rises through the gap, the defect's charge goes from +2 to +1, then 0. (+2/+1) lies 0.82 eV above the valence-band top and 3.52 eV below the conduction-band bottom. (+1/0) lies 1.72 eV above the valence-band top and 2.63 eV below the conduction-band bottom. No negative state was found to be stable in the gap.", "Counting from the valence-band top, the study from r²SCAN's energies, in HSE06's gap of 3.5 eV, has (+2/+1) at 0.53 eV; (+1/0) at 1.10 eV. That puts (+2/+1) 2.97 eV and (+1/0) 2.40 eV below HSE06's conduction-band bottom.", "At a charge of +2, its nearest Cu (at first 1.86 Å away) moves by under 0.05 Å on average, and its 3 nearest Al (at first 1.90 Å away) move about 0.2 Å outwards. At a charge of +1, with one unpaired electron and 54% of the atoms' spin on six Cu, its nearest Cu (at first 1.86 Å away) moves about 0.15 Å inwards, and its 3 nearest Al (at first 1.90 Å away) move about 0.1 Å outwards. At a charge of 0, its nearest Cu (at first 1.86 Å away) moves about 0.35 Å inwards, and its 3 nearest Al (at first 1.90 Å away) move by under 0.05 Å on average.", "No run was made at a negative charge, since the search stops where PBEsol shows no level of the defect's own for more electrons, so such a state isn't ruled out."]}, "run_times": {"this_property": ["Our DFT code, r²SCAN DFPT permittivity and Born charges with their ground state (8 atoms, 300 k-points, further k-points of its own for the field's response): 20 s on 4 vCPUs (Intel Xeon 6975P-C).", "Our DFT code, RPA@r²SCAN dielectric matrix at one q-point with its ground state (8 atoms, 9 k-points, 711 empty bands, 150 eV screening cutoff): 7 s on 4 vCPUs (AMD EPYC).", "Our DFT code, DD-RSH-CAM single point (8 atoms, 128 k-points): 5 s on 16 vCPUs (AMD EPYC 9R45).", "Our DFT code, DD-RSH-CAM's screened stand-in single point with band energies (8 atoms, 128 k-points, bands at 4 k-points): 27 s on 16 vCPUs (AMD EPYC).", "Our DFT code, r²SCAN single point (8 atoms, 128 k-points): 3 s on 4 vCPUs (AMD EPYC 9R45).", "Our DFT code, HSE06 single point with band energies (8 atoms, 128 k-points, bands at 4 k-points): 19 s on 16 vCPUs (Intel Xeon).", "Our DFT code, r²SCAN single point with band energies (8 atoms, 300 k-points, bands at 4 k-points): 5 s on 4 vCPUs (Intel Xeon 6975P-C).", "Our DFT code, r²SCAN DFPT Γ-point phonons, permittivity and Born charges with their ground state (8 atoms, 300 k-points, further k-points of its own for the field's response): 28 s on 4 vCPUs (AMD EPYC 9R45).", "pydefect, finite-size charge corrections, 8 runs: 2 s each on 4 vCPUs, summing to 16 s.", "Its runs, timed or not, include those on the perfect crystal, and the semilocal search for the defect's structures."]}}